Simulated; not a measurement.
{"series": "Zn through openings in monolayer 1H-MoTe₂", "what_changes": "the opening", "about": "These values are gathered from the members' own records, and the series may have further members that aren't given here. A pair of members is compared in the methods that have both. The methods disagree on it if two put it in opposite orders, each by more than any stated margin, and it's otherwise too close to tell if one is within that margin. Signs are counted likewise. A percentage is null where the mean size is within the margin. Agreement between methods doesn't show that they're right.", "quantities": [{"quantity": "the barrier for one neutral atom to pass through, from where it lands on the upper face (0 where it falls into the opening; a low one can hide a deep trap, as it leaves out the energy to get away), in eV", "methods_and_checks": ["Plane-wave PAW DFT in our DFT code, on a neutral, free-standing sheet. r²SCAN+rVV10 (in TaS₂ and NbS₂, rev-vdW-DF2) relaxed the minima and paths, which the learned potential PET-MAD-S 1.6 proposed, and the other functionals are single points at its structures. The barriers are unchecked, as we found no measured one for a metal's passage through a known opening. Against related measurements, mostly on supported sheets or bulk crystals, r²SCAN+rVV10 missed two of our marks. Taking a top under the free atom's energy plus 0.3 eV as passable, it gave 4 of 5 reported outcomes (3 of them inferred with DFT's help), but not the only one that was blocked, Au at bilayer silica. For K on graphene it gave a binding 46% (0.46 eV) stronger, and a height just over 7% lower, than those on graphite, against marks of 25% and 7%. It met our marks on 6 bond lengths in graphene's holes (1.2% off on average; 4 are EXAFS fits of N-doped carbon powders) and on adatoms' sites and magnetism (5 of 6 right, but not Co's site). The search can miss a lower path or minimum. A second one, with other random starts and twice the effort, moved 5 of 58 random cases' barriers by over 0.1 eV: one down by 0.4 eV (53%), and four up by 8 to 14%. Another learned potential led DFT to a barrier over 0.1 eV lower in 2 of 27 (by 4 to 5%), and to such a deeper minimum in 1 of 28 (by 7% of its binding). Cells about twice as large moved 10 barriers by 0.05 eV on average (1.5% of their mean, but 45% of the smallest), and their binding energies by up to 7%, though the cases that depend most on the k-mesh weren't among them. In 4 cases VASP, on the same structures, differed by up to 0.02 eV in the barrier (at most 8%) and up to 0.13 eV in the binding energy (29% of that one)."], "members": [{"member": "O in place of one Te of the upper face", "note": "In r²SCAN+rVV10 the cell's moment is 0 μB at the upper landing and 2 at the top, so the barrier assumes that the spin changes freely on the way.", "r²SCAN+rVV10": 2.26, "HSE06+rVV10": 2.13, "rev-vdW-DF2": 2.74, "RPBE": 2.64}, {"member": "no defect", "r²SCAN+rVV10": 1.83, "HSE06+rVV10": 1.85, "rev-vdW-DF2": 2.28, "RPBE": 2.43}, {"member": "one Mo vacancy", "note": "A trap lies on the path, out of which the atom has to climb about 2.2 eV in r²SCAN+rVV10, more than the barrier from above.", "r²SCAN+rVV10": 0.41, "HSE06+rVV10": 0.37, "rev-vdW-DF2": 0.19, "RPBE": 0.05}, {"member": "one Te vacancy in the upper face", "note": "In r²SCAN+rVV10 the cell's moment is 2 μB at the upper landing and 0 at the top, so the barrier assumes that the spin changes freely on the way.", "r²SCAN+rVV10": 2.84, "HSE06+rVV10": 3.18, "rev-vdW-DF2": 2.77, "RPBE": 2.74}, {"member": "two Te vacancies, one in each face and as close as they can be", "note": "A trap lies on the path, out of which the atom has to climb about 0.8 eV in r²SCAN+rVV10, more than the barrier from above. In r²SCAN+rVV10 the cell's moment is 0 μB at the upper landing and 2 at the top, so the barrier assumes that the spin changes freely on the way. In r²SCAN+rVV10 the opening holds the atom 0.9 eV more tightly than the perfect sheet does, so getting away costs more than passing. The highest band stopped early, with forces of up to 0.08 eV/Å, though its top had settled. The finer k-mesh moved r²SCAN+rVV10's barrier from 0.40 to 0.52 eV, so it probably depends on the cell's size too.", "r²SCAN+rVV10": 0.52, "HSE06+rVV10": 0.4, "rev-vdW-DF2": 0.66, "RPBE": 0.66}], "agreement": {"margin": 0.1, "all methods": {"on_each_member's_sign": {"agree": 4, "disagree": 0, "too_close_to_tell": 1}, "on_each_pair's_order": {"agree": 8, "disagree": 0, "too_close_to_tell": 2}}, "HSE06+rVV10 against r²SCAN+rVV10": {"on_each_member's_sign": {"agree": 5, "disagree": 0}, "on_each_pair's_order": {"agree": 9, "disagree": 0, "too_close_to_tell": 1}, "mean_difference": 0.014, "mean_absolute_difference_as_percent_of_the_mean_size": 8.3, "mean_absolute_difference_in_changes_between_members_as_percent_of_their_mean_size": 16.4}, "rev-vdW-DF2 against r²SCAN+rVV10": {"on_each_member's_sign": {"agree": 5, "disagree": 0}, "on_each_pair's_order": {"agree": 9, "disagree": 0, "too_close_to_tell": 1}, "mean_difference": 0.156, "mean_absolute_difference_as_percent_of_the_mean_size": 17.3, "mean_absolute_difference_in_changes_between_members_as_percent_of_their_mean_size": 29.1}, "RPBE against r²SCAN+rVV10": {"on_each_member's_sign": {"agree": 4, "disagree": 0, "too_close_to_tell": 1}, "on_each_pair's_order": {"agree": 9, "disagree": 0, "too_close_to_tell": 1}, "mean_difference": 0.132, "mean_absolute_difference_as_percent_of_the_mean_size": 20.1, "mean_absolute_difference_in_changes_between_members_as_percent_of_their_mean_size": 36.4}}}, {"quantity": "the atom's binding energy in the deepest minimum that was found at the opening with the sheet's atoms in their places, from the free atom (positive where it binds), in eV", "methods_and_checks": ["Plane-wave PAW DFT in our DFT code, on a neutral, free-standing sheet. r²SCAN+rVV10 (in TaS₂ and NbS₂, rev-vdW-DF2) relaxed the minima and paths, which the learned potential PET-MAD-S 1.6 proposed, and the other functionals are single points at its structures. The barriers are unchecked, as we found no measured one for a metal's passage through a known opening. Against related measurements, mostly on supported sheets or bulk crystals, r²SCAN+rVV10 missed two of our marks. Taking a top under the free atom's energy plus 0.3 eV as passable, it gave 4 of 5 reported outcomes (3 of them inferred with DFT's help), but not the only one that was blocked, Au at bilayer silica. For K on graphene it gave a binding 46% (0.46 eV) stronger, and a height just over 7% lower, than those on graphite, against marks of 25% and 7%. It met our marks on 6 bond lengths in graphene's holes (1.2% off on average; 4 are EXAFS fits of N-doped carbon powders) and on adatoms' sites and magnetism (5 of 6 right, but not Co's site). The search can miss a lower path or minimum. A second one, with other random starts and twice the effort, moved 5 of 58 random cases' barriers by over 0.1 eV: one down by 0.4 eV (53%), and four up by 8 to 14%. Another learned potential led DFT to a barrier over 0.1 eV lower in 2 of 27 (by 4 to 5%), and to such a deeper minimum in 1 of 28 (by 7% of its binding). Cells about twice as large moved 10 barriers by 0.05 eV on average (1.5% of their mean, but 45% of the smallest), and their binding energies by up to 7%, though the cases that depend most on the k-mesh weren't among them. In 4 cases VASP, on the same structures, differed by up to 0.02 eV in the barrier (at most 8%) and up to 0.13 eV in the binding energy (29% of that one)."], "members": [{"member": "O in place of one Te of the upper face", "r²SCAN+rVV10": 0.59, "HSE06+rVV10": 0.58, "rev-vdW-DF2": 0.38, "RPBE": -0.14}, {"member": "no defect", "r²SCAN+rVV10": 0.21, "HSE06+rVV10": 0.25, "rev-vdW-DF2": 0.14, "RPBE": -0.13}, {"member": "one Mo vacancy", "r²SCAN+rVV10": 2.38, "HSE06+rVV10": 2.54, "rev-vdW-DF2": 1.64, "RPBE": 1.23}, {"member": "one Te vacancy in the upper face", "r²SCAN+rVV10": 1.86, "HSE06+rVV10": 2.16, "rev-vdW-DF2": 1.24, "RPBE": 0.74}, {"member": "two Te vacancies, one in each face and as close as they can be", "note": "In its deepest minimum the guest has taken the site of one Mo, which it has pushed 2.1 Å away. That minimum still counts, as that atom keeps at least half of its bonds. The highest band stopped early, with forces of up to 0.08 eV/Å, though its top had settled. The finer k-mesh moved r²SCAN+rVV10's barrier from 0.40 to 0.52 eV, so it probably depends on the cell's size too.", "r²SCAN+rVV10": 1.11, "HSE06+rVV10": 1.72, "rev-vdW-DF2": 0.51, "RPBE": -0.06}], "agreement": {"margin": 0.1, "all methods": {"on_each_member's_sign": {"agree": 2, "disagree": 2, "too_close_to_tell": 1}, "on_each_pair's_order": {"agree": 7, "disagree": 0, "too_close_to_tell": 3}}, "HSE06+rVV10 against r²SCAN+rVV10": {"on_each_member's_sign": {"agree": 5, "disagree": 0}, "on_each_pair's_order": {"agree": 10, "disagree": 0}, "mean_difference": 0.22, "mean_absolute_difference_as_percent_of_the_mean_size": 18.2, "mean_absolute_difference_in_changes_between_members_as_percent_of_their_mean_size": 26.7}, "rev-vdW-DF2 against r²SCAN+rVV10": {"on_each_member's_sign": {"agree": 5, "disagree": 0}, "on_each_pair's_order": {"agree": 10, "disagree": 0}, "mean_difference": -0.448, "mean_absolute_difference_as_percent_of_the_mean_size": 36.4, "mean_absolute_difference_in_changes_between_members_as_percent_of_their_mean_size": 31.2}, "RPBE against r²SCAN+rVV10": {"on_each_member's_sign": {"agree": 2, "disagree": 2, "too_close_to_tell": 1}, "on_each_pair's_order": {"agree": 7, "disagree": 0, "too_close_to_tell": 3}, "mean_difference": -0.902, "mean_absolute_difference_as_percent_of_the_mean_size": 73.3, "mean_absolute_difference_in_changes_between_members_as_percent_of_their_mean_size": 37.1}}}]}